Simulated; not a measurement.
{"formula": "YIrSi3", "space_group": "I4mm", "property": "relaxed structure and formation energy", "method": {"name": "r²SCAN", "program": "dft", "known_error": "On alloys and other crystals with few anions or none in our tests, it missed measured formation enthalpies by 0.05 eV per atom and volumes by 1.5% on average."}, "notes": ["A learned potential took the relaxation's first steps, and DFT finished it. No distortion of lower symmetry was looked for, except any that an order of spins or orbitals brings, so the crystal may be unstable against one.", "The values with spin–orbit coupling rest on a further run, with no atom moved. All the others leave it out.", "The hull is built from a list of measured and predicted phases of these elements, in the same method. Most of those were relaxed by a learned potential and then loosely by DFT, which in a few left the potential's cell as it was.", "In our tests the cohesive energies of 22 transition metals missed by 0.4 eV per atom on average, and a compound carries its elements' errors in proportion.", "The states at the Fermi level are averaged over about 0.1 eV.", "A label such as Si1 counts that element's sites, in the structure's order.", "The formation energy is relative to hcp Y (ferromagnetic in r²SCAN, unlike the real metal; the moments lower it by about 40 meV per atom), fcc Ir and diamond Si.", "Our list of phases has no other structure of this formula, so none was compared."], "structure": {"cell": {"a": 4.174, "c": 9.784}, "sites": [["Y", "2a", 0, 0, 0], ["Ir", "2a", 0, 0, 0.3452], ["Si", "2a", 0, 0, 0.5827], ["Si", "4b", 0, 0.5, 0.233]], "relaxed_in": "r²SCAN", "before_relaxation": {"source": "a calculated one from the Materials Project", "space_group": "I4mm", "cell": {"a": 4.176, "c": 9.784}, "sites": [["Y", "2a", 0, 0, 0], ["Ir", "2a", 0, 0, 0.3463], ["Si", "2a", 0, 0, 0.584], ["Si", "4b", 0, 0.5, 0.2337]]}}, "values": {"formation_energy_eV_per_atom": -0.827, "energy_above_hull_meV_per_atom": 5, "cohesive_energy_eV_per_atom": 5.88, "band_gap_eV": 0.0, "states_at_fermi_level_per_eV_per_atom": 0.25, "unenhanced_sommerfeld_coefficient_mJ_per_K2_per_mol_of_atoms": 0.58, "density_g_per_cm3": 7.12, "volume_Å3_per_atom": 17.04, "magnetic_order": "none", "formation_energy_with_spin_orbit_eV_per_atom": -0.823, "band_gap_with_spin_orbit_eV": 0.0, "states_at_fermi_level_with_spin_orbit_per_eV_per_atom": 0.24, "dimensions_of_bonding": 3, "is_polar": true, "nearest_neighbours_Å": {"Ir–Si": 2.32, "Y–Si": 3.06}, "neighbours": {"Y": "12 Si (4 at 3.06, 4 at 3.09 and 4 at 3.34 Å) and 5 Ir (4 at 3.32 and 1 at 3.38 Å)", "Ir": "5 Si (1 at 2.32 and 4 at 2.36 Å) and 5 Y (4 at 3.32 and 1 at 3.38 Å)", "Si1": "1 Ir at 2.32 Å, 4 Si at 2.55 Å and 4 Y at 3.06 Å", "Si2": "2 Ir at 2.36 Å, 2 Si at 2.55 Å and 4 Y (2 at 3.09 and 2 at 3.34 Å) [4 more Si at 2.95 Å]"}, "lowest_mixture_of_other_formulas": [{"formula": "Y5Ir4Si14", "space_group": "P2_1/c", "share_of_atoms": 0.657, "formation_energy_eV_per_atom": -0.811, "structure_is_by_analogy": true}, {"formula": "Y2Ir3Si5", "space_group": "Ibam", "share_of_atoms": 0.286, "formation_energy_eV_per_atom": -1.048, "structure_is_from": "the Materials Project"}, {"formula": "Si", "share_of_atoms": 0.057}], "energy_above_that_mixture_meV_per_atom": 5}, "notes_on_the_results": {"notes": ["The relaxed crystal is itself among the listed phases, one from the Materials Project, and the Materials Project or the COD lists a sample in its space group.", "No lower state came from starting with parallel spins.", "Its electrons could fill whole bands, but these overlap the next by at least 1.89 eV."]}, "run_times": {"relaxation_and_ground_state": ["r²SCAN single point, 5 runs (5 atoms): from 5 s (128 k-points, spin-polarised) to 32 s (1,125 k-points) on 4 vCPUs, summing to 65 s.", "r²SCAN relaxation (5 atoms, 512 k-points, 5 steps): 16 s on 4 vCPUs (AMD EPYC 9R45).", "r²SCAN single point with band energies (5 atoms, 512 k-points, bands at 284 k-points): 25 s on 4 vCPUs (Intel Xeon Platinum 8488C).", "r²SCAN single point with density of states (5 atoms, 243 k-points, 1,944-point k-mesh for the density of states): 24 s on 4 vCPUs (AMD EPYC 7R43).", "r²SCAN+SOC single point with density of states (5 atoms, 243 k-points, 1,944-point k-mesh for the density of states): 3 s on one H100 GPU.", "Together these used 8.7 vCPU-minutes and 3 s of an H100."]}}